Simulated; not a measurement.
{"formula": "Ca2Pt3O8", "space_group": "C2/m", "property": "orbital make-up of the electronic states", "method": {"name": "r²SCAN, with Löwdin's projections of the states", "program": "our DFT code", "known_error": "In our tests on 61 crystals, our DFT code and VASP agreed within 0.05 eV on a centre and 1 point on a share nine times in ten, but another choice of orbitals often changes a share by 10 to 60% of itself, and typically moves a centre by 0.1 eV, or by 0.3 for an early metal's d and 0.7 for a metal's p."}, "notes": ["Our DFT code projects the states on free atoms' orbitals, made orthogonal by Löwdin's method, and our own script averages over energy, so counts and shares are approximate.", "A shell's centre is the mean energy of the middle 80% of its filled states, over all its element's atoms, and its marks are the means around their 10% and 90% points. Its count includes its share of the bonds, so a formally empty shell has one too.", "What a shell has below the lowest energy that is counted, as in the 2s bands of N, O and F, is left out, so its count can be short.", "Energies are from the valence-band top, and states are counted down to −12 eV. A shell may have gaps between its marks, so its centre is a mean and needn't be a level. Weight in a distant band can pull a mark far out, and the centre too.", "The shares of the highest filled and the lowest empty state are means over any states that are degenerate with them. Those within 0.3 eV can differ, since a flatter band nearby can outweigh that state.", "The rest of the states lies in shells that aren't named, such as most elements' outer s, or in no orbital, as between the atoms. Most metals' empty p shells aren't projected on, so their neighbours' counts and shares take in part of that weight.", "The empty d shell of Ca is projected on for the shares, and not for the counts.", "The d shell of Ca is wide enough to take in part of the neighbours' states, so its weight in the filled states can be too high.", "These states are calculated without spin–orbit coupling, which would split Pt 5d.", "The remaining notes are on the crystal's structure and ground state.", "In our tests on compounds of Rh, Ir, Pd, Pt or Au with oxygen or a halogen, the gap in r²SCAN was typically 30 to 50% narrower than HSE06's, which may itself be too wide."], "values": {"filled_shells": {"Pt 5d": {"electrons_per_atom": 7.6, "centre_eV": -3.89, "lower_mark_eV": -7.1, "upper_mark_eV": -0.7}, "O 2p": {"electrons_per_atom": 5.0, "centre_eV": -3.82, "lower_mark_eV": -6.8, "upper_mark_eV": -0.9}}, "shares_within_0.3_eV_of_the_valence_band_top_percent": {"O 2p": 54, "Pt 5d": 41, "Ca 3d": 2, "the rest": 3}, "shares_within_0.3_eV_of_the_conduction_band_bottom_percent": {"Pt 5d": 50, "O 2p": 33, "Ca 3d": 5, "the rest": 12}, "shares_of_the_highest_filled_state_percent": {"O 2p": 54, "Pt 5d": 42, "Ca 3d": 1, "the rest": 4}, "shares_of_the_lowest_empty_state_percent": {"Pt 5d": 51, "O 2p": 29, "Ca 3d": 7, "the rest": 13}}, "structure": {"cell": {"a": 11.018, "b": 6.231, "c": 5.289, "beta": 110.29}, "sites": [["Ca", "4i", 0.2812, 0, 0.8451], ["Pt", "2a", 0, 0, 0], ["Pt", "4h", 0, 0.2537, 0.5], ["O", "4i", 0.097, 0, 0.4056], ["O", "4i", 0.3989, 0, 0.5644], ["O", "8j", 0.1083, 0.223, 0.8951]], "relaxed_in": "r²SCAN", "starting_structure": "a calculated one from the Alexandria database"}, "ground_state": {"method": "r²SCAN", "program": "our DFT code", "energy_above_hull_meV_per_atom": 19, "magnetic_order": "none"}, "notes_on_the_results": {"notes": ["The remaining notes are on the crystal's structure and ground state.", "The crystal lies 19 meV per atom above another structure of this formula, a measured one (COD 1541069) in space group R-3m."]}, "run_times": {"this_property": ["Our DFT code, r²SCAN single point with density of states, 2 runs (13 atoms, 5×5×5 k-mesh, 11×11×11 k-mesh for the density of states): 24 to 26 s each on 16 vCPUs (AMD EPYC).", "Of these, the runs added for the analysis of the shells (methods run: r²SCAN) used 6.4 vCPU-minutes.", "Of these, the runs added for the analysis of the band edges (methods run: r²SCAN) used 6.9 vCPU-minutes.", "A calculation may also rest on runs that weren't added for it."]}}